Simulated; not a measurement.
{"formula": "Th2Zn17", "space_group": "R-3m", "property": "Seebeck coefficient against doping and temperature", "of": {"carriers": "holes"}, "method": {"name": "Boltzmann equation at a constant relaxation time, on r²SCAN's bands with spin–orbit coupling", "program": "The DFT code and BoltzTraP2 26.3.1", "known_error": "In our tests on six undoped semimetals at 300 K, it had the wrong sign in four, and missed the measured coefficients by 9 to 177 μV/K. In later tests with the DFT code on ScAs and WSi₂, whose bands overlap by over 1 eV, it had the right signs, and missed their small coefficients by up to 7 μV/K. Our only test on a doped crystal whose bands overlap by over 0.1 eV in r²SCAN was Cu₃SbSe₄, which is really a semiconductor, and there it missed measured coefficients by up to 340 μV/K."}, "notes": ["Each mass is that of one parabolic band with as many holes and the same conductivity or Seebeck coefficient. Those are of the holes alone, and count the undoped crystal's own among them.", "The values without an axis are for grains of all orientations side by side.", "While one sign of carrier conducts, the coefficient depends on how the relaxation time changes with energy, and not on its length. The second set of values has scattering in proportion to the density of states, which in doped crystals missed measurements by more, nearly always falling short, and sometimes had the wrong sign. Among undoped semimetals it had the measured sign in CoSi, NbP, NbAs, TaAs and ScAs, but on r²SCAN's bands not in Fe₂VAl.", "Doping only moves the Fermi level in the static crystal's bands, which is crude at 10²¹ per cm³. Phonon drag and polarons are left out, and whether the crystal can be so doped or so heated isn't calculated."], "caution": "Some of these results are doubtful; see the notes after them.", "values": {"seebeck_coefficient_microvolt_per_K": null}, "structure": {"cell": {"a": 8.959, "c": 13.078}, "sites": [["Th", "6c", 0, 0, 0.3377], ["Zn", "6c", 0, 0, 0.0983], ["Zn", "9d", 0.5, 0, 0.5], ["Zn", "18f", 0.2904, 0, 0], ["Zn", "18h", 0.1636, 0.8364, 0.487]], "relaxed_in": "r²SCAN", "starting_structure": "a calculated one from the Materials Project"}, "ground_state": {"method": "r²SCAN", "program": "dft", "energy_above_hull_meV_per_atom": 0, "magnetic_order": "none"}, "notes_on_the_results": {"notes": ["The interpolation misses further points by about 13 meV, which is more than our check allows. So the figures are only a guide, and aren't counted as this crystal's values.", "The undoped crystal's own electrons and holes change the coefficient by 10 μV/K or more up to 10²¹ per cm³ at 300 K, up to 10²¹ at 600 K and up to 10²¹ at 900 K, and the second set's often at heavier doping and lower temperature too. Those values hang on the overlap, and on giving electrons and holes the same relaxation time. r²SCAN can close a real gap.", "The bands have an overlap of 0.95 eV, against an overlap of 0.95 eV without spin–orbit coupling. A narrow gap or an overlap can change much with the method, and these results with it. r²SCAN puts empty f bands too low and filled ones too high, so these results would be unreliable if the narrow f bands of Th lay near a band edge, which this calculation doesn't tell.", "Within 0.3 eV of their top, the valence bands have maxima at the zone-boundary point k = (0, 0.5, 1) (3 valleys) and at Γ (one valley, 0.16 eV lower). Here k is in the reciprocal axes of the conventional cell. Valleys with a barrier of under 15 meV between them count as one.", "BoltzTraP2 interpolated the bands from 697 k-points that symmetry leaves distinct, and misses further points in and around the overlap by about 13 meV.", "If the real crystal has a gap, even HSE06 may leave it too narrow or closed, since the structure was relaxed without one, which can move the bonds that set it.", "The undoped values hang on the overlap, and the coefficient above all on the assumption that electrons and holes have the same relaxation time. At 300 K the two sets disagree even in its sign, so the bands alone don't settle it.", "The highest power factor is sought among the dopings of 10¹⁷ to 10²¹ per cm³ that give the coefficient the carriers' own sign, and leave the Fermi level within 0.5 eV of the overlap. At 300, 600 and 900 K its coefficient is under 100 μV/K in size, so the carriers' own conduction of heat would leave a poor thermoelectric."]}, "run_times": {"this_property": ["r²SCAN+SOC single point with band energies, 7 runs (19 atoms, 175 k-points): from 41 s (bands at 26 k-points) to 3.6 min (bands at 132 k-points) on 16 vCPUs, summing to 15 min.", "BoltzTraP2, band interpolation and Boltzmann transport (19 atoms, 17 bands, 697 irreducible k-points): 19 s on 4 vCPUs (AMD EPYC).", "BoltzTraP2, band interpolation and search for valleys (19 atoms, 17 bands, 697 irreducible k-points): 14 s on 4 vCPUs (AMD EPYC).", "Together these used 4.0 vCPU-hours."]}}